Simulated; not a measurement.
{"formula": "Ra(OH)Br", "space_group": "Pnma", "property": "electric field gradients and quadrupole couplings", "method": {"name": "r²SCAN", "program": "dft", "known_error": "In our tests on 74 crystals, 83 quadrupole couplings of various elements lay typically 10% from the measured ones, and within 25% four times in five, though small ones can be far off."}, "notes": ["The gradients are for atoms at rest. Vzz is the tensor's principal value of largest size. A coupling is the size of eQVzz/h, for the isotope's tabulated quadrupole moment Q (Stone, IAEA, INDC(NDS)-0833, 2021).", "We haven't compared a gradient at Ra with measurement, so the known error doesn't cover it.", "Our tests had no ²H. Where water or a CH₃, NH₃ or NH₄ group turns, a measured coupling is an average, and can be far smaller.", "The values leave out spin–orbit coupling.", "The remaining notes are on the crystal's structure and ground state.", "Nearly all the compounds of Ra from which the hull is built are copies of like elements' compounds, so a missing competing phase is likelier than usual.", "The gap in r²SCAN is typically 20 to 30% too narrow, by our tests.", "With spin–orbit coupling a gap in r²SCAN is usually too narrow, so it needn't be nearer the real one than the gap without."], "caution": "Some of these results are doubtful; see the notes after them.", "structure": {"cell": {"a": 7.789, "b": 4.531, "c": 10.677}, "sites": [["Ra", "4c", 0.1985, 0.25, 0.0946], ["O", "4c", 0.3616, 0.25, 0.4611], ["H", "4c", 0.2647, 0.25, 0.405], ["Br", "4c", 0.4631, 0.25, 0.8243]], "relaxed_in": "r²SCAN", "starting_structure": "a guess, made by putting other elements into another crystal's structure, with its cell estimated from like compounds, by learned potentials and a fit to DFT's volumes"}, "values": {"sites": {"Ra": {"Vzz_1e21_V_per_m2": 22.9, "asymmetry": 0.65}, "O": {"Vzz_1e21_V_per_m2": 13.9, "asymmetry": 0.05, "isotope": "17O", "quadrupole_coupling_size_MHz": 8.6, "highest_NQR_line_MHz": 2.58}, "H": {"Vzz_1e21_V_per_m2": 4.62, "asymmetry": 0.0, "isotope": "2H", "quadrupole_coupling_size_MHz": 0.319, "highest_NQR_line_MHz": 0.24}, "Br": {"Vzz_1e21_V_per_m2": -2.62, "asymmetry": 0.96, "Vzz_axis": "at 49° to the line to its nearest atom, an H", "isotope": "79Br", "quadrupole_coupling_size_MHz": 19.6, "highest_NQR_line_MHz": 11.2}}}, "ground_state": {"method": "r²SCAN", "program": "dft", "energy_above_hull_meV_per_atom": 0, "magnetic_order": "none"}, "notes_on_the_results": {"notes": ["By Löwdin's projections, Br's p orbital along the axis of Vzz holds 1.83 electrons, and the two across it 1.81 each on average. These counts move charge from anions to cations, so they compare only between sites with like neighbours, and to about 0.03 electron. In our tests an imbalance of under 0.2 electron followed the gradient poorly.", "Where the asymmetry is near 1, Vzz's sign and axis say little."]}, "run_times": {"this_property": ["r²SCAN single point with electric field gradients (16 atoms, 96 k-points): 33 s on 4 vCPUs (Intel Xeon).", "r²SCAN single point (16 atoms, 96 k-points): 46 s on 4 vCPUs (Intel Xeon).", "Together these used 5.3 vCPU-minutes."]}}